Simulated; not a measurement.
{"formula": "Nb3Mn8Zn", "space_group": "Cm", "property": "magnetic moments under pressure", "method": {"name": "r²SCAN, from cells of slightly less and more volume with the shape and atoms relaxed, at 0 K", "program": "dft", "known_error": "In our tests of r²SCAN on three strongly magnetic metals, the net moment's fall with pressure was within 12% of the measured one in two of them, but three times too small in YFe₂, and in 29 crystals whose d ln m/d ln V was 1 or more, another meta-GGA found no magnetic order in half, and typically differed by a factor of two in the rest."}, "notes": ["r²SCAN can give V, Cr or Mn moments that are too large, or that the real metal lacks, and may then make it far too soft. In one test, on ten metals in which a third or more of the atoms were of those elements and had at least 1 μB, three bulk moduli were 24 to 43% below the measured ones, and the rest within 18%.", "The remaining notes are on the crystal's structure and ground state.", "A non-collinear magnetic order, of which none was calculated, may be lower.", "r²SCAN can give a metal moments that are too large, or that the real one lacks, and can choose the wrong order."], "structure": {"cell": {"a": 8.547, "b": 5.074, "c": 7.958, "beta": 90.75}, "sites": [["Nb", "2a", 0, 0, 0], ["Nb", "2a", 0.0036, 0, 0.6462], ["Nb", "2a", 0.3182, 0, 0.1488], ["Mn", "2a", 0.4884, 0, 0.8209], ["Mn", "2a", 0.6597, 0, 0.0719], ["Mn", "2a", 0.6664, 0, 0.5723], ["Mn", "2a", 0.8396, 0, 0.3193], ["Mn", "4b", 0.0782, 0.2455, 0.3271], ["Mn", "4b", 0.2502, 0.2463, 0.8241], ["Zn", "2a", 0.3271, 0, 0.5128]], "relaxed_in": "r²SCAN", "starting_structure": "a calculated one, made by putting other elements into a structure from the Materials Project or the Crystallography Open Database and relaxing it with the learned potential PET-OMat"}, "values": {"log_moment_slope_with_log_volume": 1.79, "hydrostatic_bulk_modulus_GPa": 89.8}, "ground_state": {"method": "r²SCAN", "program": "dft", "energy_above_hull_meV_per_atom": 64, "magnetic_order": "antiferromagnetic"}, "notes_on_the_results": {"notes": ["With 2% less and more volume (steps of 0.02 in ln V), and the shape and atoms relaxed, in the same magnetic order, the pressure changes by +1.86 and −1.74 GPa, which is a bulk modulus of 89.8 GPa. Each 1% of volume changes a by 0.34%, b by 0.37% and c by 0.29%, and the angles too.", "The integral of the spin density's size, which is 2.19 μB per atom, changes by −3.69% when squeezed and by +3.45% when stretched, so d ln m/d ln V is 1.79.", "The remaining notes are on the crystal's structure and ground state.", "The crystal's relaxation began in space group P3m1 with 12 atoms in the primitive cell, and didn't keep that symmetry."]}, "run_times": {"this_property": ["r²SCAN relaxation in a fixed cell, 7 runs (24 atoms, 280 k-points, spin-polarised): from 1.7 min (3 steps) to 3.5 min (5 steps) on 16 vCPUs (AMD EPYC), summing to 18 min."]}}